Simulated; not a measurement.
{"formula": "Mg2Rh4Zn2B", "space_group": "I4/mmm", "property": "Bader charges", "method": {"name": "r²SCAN, with Bader's analysis of the density", "program": "our DFT code", "known_error": "In our tests on over 100 crystals, our DFT code's and VASP's mean charges of an element differed by 0.01 e in the median, and by about 0.3 e at most, in perchlorates, where our DFT code's match a calculation with all the electrons."}, "notes": ["A Bader charge is not an oxidation state: in a salt it's usually smaller, and in an alloy it also counts how the atoms share the space.", "Our own script averages the atoms' charges, and gives any maximum of the density on a bond between two like atoms of a non-metal or metalloid to those atoms.", "Electrons between the atoms, as in an electride, count as an atom's unless the density has a maximum there."], "structure": {"cell": {"a": 5.764, "c": 7.385}, "sites": [["Mg", "4d", 0, 0.5, 0.25], ["Rh", "8h", 0.2493, 0.2493, 0], ["Zn", "4e", 0, 0, 0.2845], ["B", "2a", 0, 0, 0]], "relaxed_in": "r²SCAN", "starting_structure": "a calculated one from the Alexandria database"}, "values": {"mean_charges_e": {"Mg": 1.61, "Rh": -0.91, "Zn": 0.23, "B": -0.03}, "mean_basin_volumes_Å3": {"Mg": 5.3, "Rh": 19.9, "Zn": 12.7, "B": 6.8}}, "ground_state": {"method": "r²SCAN", "program": "our DFT code", "energy_above_hull_meV_per_atom": 74, "magnetic_order": "none"}, "run_times": {"this_property": ["Our DFT code, r²SCAN single point with Bader charges (9 atoms, 9×9×9 k-mesh): 30 s on 4 vCPUs (AMD EPYC)."]}}